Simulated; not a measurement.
{"molecule": "TiH2Cl2", "what": "How dichlorodihydridotitanium ionises, takes up an electron and breaks into ions, in the gas", "formula": "H2Cl2Ti", "about": "Each species is calculated as one molecule in vacuum, in its lowest form found. Molecules are chosen to fill series, and some have never been made.", "series": ["The ions of MH2Cl2, in the gas", "The ions of TiCl2X2, in the gas", "The ions of TiHₙCl2, in the gas", "The ions of TiH₄₋ₙClₙ, in the gas", "The ions of TiH2Clₙ, in the gas", "Ions by the loss of H from MH2Cl2, in the gas", "Ions by the loss of X from TiCl2X2, in the gas", "Ions by the loss of H from TiH₄₋ₙClₙ, in the gas", "Ions by the loss of H from TiH2Clₙ, in the gas", "Ions by the loss of Cl from MH2Cl2, in the gas", "Ions by the loss of Cl from TiCl2X2, in the gas", "Ions by the loss of Cl from TiHₙCl2, in the gas", "Ions by the loss of Cl from TiH₄₋ₙClₙ, in the gas"], "method": {"program": "PySCF 2.15.1, with density fitting. Our own code converges most of its orbitals, by direct minimisation, moves the atoms, and does some of its sums in a faster order.", "structures": "Relaxed in ωB97X-D3(BJ) and def2-TZVP (def2-SVP on C and H past 12 atoms), with core potentials beyond Kr, and with diffuse s and p functions for an anion. Differences of its forces gave the harmonic vibrations. Hirshfeld's charges and spins rest on spherical, spin-restricted Hartree–Fock atoms in their ground configurations, with fractional fillings.", "search": "A neutral's shapes, conformers and spins were searched with the learned potential OrbMol-v2, and then with DFT. Each ion was relaxed in its likely spins, first in def2-SVP, from the neutral's structure, from forms that the potential proposed and, with up to 8 atoms, from stretched and bent ones. It's the lowest form that any start reached, even if its bonds changed. Other isomers weren't searched for, and may lie lower.", "energies": "Differences of single points on those structures, with all electrons and scalar relativity (X2C), in x2c-TZVPPall with diffuse s, p and d functions (on H, x2c-TZVPall with a diffuse s). Each electronic state is the lowest found in ωB97X-D3(BJ), and the other methods start from it. Open shells are unrestricted, and so is a singlet where that was found to lower it. The main method is ωB97M-V, whose VV10 term is added after convergence, and B2GP-PLYP is a double hybrid. Each species has the spin that is lowest in ωB97M-V, unless all three other functionals put another lower. PBE0, and r²SCAN more so, tend to spread a hole or an extra electron too widely, which makes such ions too stable. An anion counts only if it holds its electron, in ωB97M-V and at its own structure, since the energy of one that doesn't depends on the basis.", "CCSD(T)": "On BHandHLYP's determinant of the same state, in x2c-QZVPPall with diffuse s to f functions (on H, x2c-TZVPPall with diffuse s and p). The empty orbitals are cut to the natural ones with fillings over about 10⁻⁴, and MP2 adds the rest. The valence is correlated, with the outer core of groups 1 to 12 and the filled d shell of groups 13 and 14. It isn't extrapolated to a complete basis.", "shared_terms": "Every method's value includes the same spin–orbit shift, from two-component X2C with Boettger's screening, in a split-valence basis, with 30% exact and 70% non-collinear Slater exchange, whose spin part is scaled where a transition metal's spin would otherwise change. In tests that scaling itself lowered a state by up to 0.14 eV (2% of an ionisation energy), and which states had it isn't recorded. The shift can also miss much of a degenerate level's lowering, which matters most in small radicals of heavy metals. Adiabatic values and thresholds are for 0 K, with the same unscaled zero-point energies. Vertical ones have none. An affinity is positive where the anion lies below the neutral.", "neutrals_whose_search_was_refined_in_PBE0-D3(BJ)_in_dft": ["TiHCl2"]}, "checks_against_measurements": ["On 24 measured vertical ionisation energies of transition metals' compounds (d⁰ and d¹⁰ halides and oxides, metallocenes and two carbonyls), ωB97M-V is off by a mean of 0.22 eV (2.3%), which passes the limit of 5% that was set beforehand, as do its trends. It had no case like this one, so this counts as unchecked.", "On 23 measured adiabatic ionisation energies of transition metals' compounds (small oxides, carbonyls, Cp compounds and three monofluorides), ωB97M-V is off by a mean of 0.22 eV (2.9%), which passes the limit of 5% that was set beforehand, as do its trends. It had no case like this one, so this counts as unchecked.", "On 36 measured adiabatic electron affinities of transition metals' compounds (mostly oxides and carbonyls, with only two halides), ωB97M-V is off by a mean of 0.20 eV (9.8%), which passes the limit of 12% that was set beforehand, as do its trends. It had no case like this one, so this counts as unchecked.", "On 14 measured vertical detachment energies (two thirds of them of metal halides' closed-shell anions), ωB97M-V is off by a mean of 0.13 eV (2.7%), but that is too few to judge. It gave no value for 1 more. Its mean signed error is -2.0%, and its largest is 0.22 eV. Its differences between related molecules are 17% off, and 5 of the 5 that are clearly not zero have the right sign. The other methods' mean errors are PBE0-D3(BJ) 11.1% on 14, r²SCAN-D4 15.0% on 14, B2GP-PLYP-D3(BJ) 5.4% on 14, CCSD(T) 1.2% on 14.", "On 16 measured thresholds of dissociative ionisation (of halomethanes, three hydrides and three carbonyls), ωB97M-V is off by a mean of 0.25 eV (2.1%), which passes the limit of 3% that was set beforehand, as do its trends. It had no case like this one, so this counts as unchecked.", "Vertical affinities and the other thresholds have no check of their own."], "check_of_the_search": "120 of these molecules, of up to 25 atoms, were drawn at random and calculated again from other starts, with twice the search. Of 63 main-group ones, 59 kept their ionisation energies and adiabatic affinity within 0.05 eV (about 0.5% of an ionisation energy), and in 1 a value changed by over 0.2 eV or only one search found the ion. Of 57 with a transition metal, 54 kept their ionisation energies and adiabatic affinity within 0.05 eV (about 0.5% of an ionisation energy), and in none a value changed by over 0.2 eV or only one search found the ion.", "check_in_a_second_code": "Psi4 1.11 repeated ωB97M-V's single points for 56 small molecules drawn at random, from its own first guess and with no search for the electronic state. Of 99 adiabatic ionisation energies and affinities, 88 agree within 0.02 eV (about 0.2% of an ionisation energy, or 1% of an affinity), and 9 differ by over 0.1 eV. In 8 of those Psi4's total energies are the higher, as they would be if it stopped in a higher state. The median difference is 0.3 meV. ", "doubts": ["Some of these results are doubtful; see the notes after them."], "ionisation": {"vertical_ionisation_energy": {"eV": {"ωB97M-V": 11.74, "PBE0-D3(BJ)": 11.44, "r²SCAN-D4": 11.26, "B2GP-PLYP-D3(BJ)": 11.54, "CCSD(T)": 11.53}, "agreement": "They agree on its sign, and span 0.48 eV (4% of ωB97M-V's).", "of_which_eV": {"spin–orbit": 0.0}}, "adiabatic_ionisation_energy": {"the_ion_is": "rearranged", "eV": {"ωB97M-V": 7.83, "PBE0-D3(BJ)": 7.75, "r²SCAN-D4": 7.92, "B2GP-PLYP-D3(BJ)": 7.84, "CCSD(T)": 7.99}, "agreement": "They agree on its sign, and span 0.24 eV (3% of ωB97M-V's).", "of_which_eV": {"zero-point": 0.09, "spin–orbit": 0.0}}, "the_ion's_relaxation_from_the_neutral's_structure_in_ωB97M-V_eV": -4.0, "the_orbital_that_is_emptied_in_ωB97M-V": {"percent_on": {"H 1s": 55, "Ti 3d": 40}, "rms_radius_Å": 1.4, "without_that_electron_it_is_a": "doublet"}, "notes": ["TiH2Cl2⁺ has 1 new H–H contact at a bonding distance (0.77 Å).", "A spectrum is unlikely to show the adiabatic value, since that form is so unlike the neutral, and a barrier may lie between them.", "In the search's def2-SVP, the lowest form with the neutral's bonds is a doublet 3.2 eV higher, which may not be a minimum."]}, "attachment": {"vertical_electron_affinity": {"eV": {"ωB97M-V": 1.99, "PBE0-D3(BJ)": 1.88, "r²SCAN-D4": 1.65, "B2GP-PLYP-D3(BJ)": 1.76, "CCSD(T)": 1.84}, "agreement": "They agree on its sign, and span 0.34 eV (17% of ωB97M-V's).", "of_which_eV": {"spin–orbit": 0.0}}, "adiabatic_electron_affinity": {"eV": {"ωB97M-V": 2.43, "PBE0-D3(BJ)": 2.3, "r²SCAN-D4": 2.06, "B2GP-PLYP-D3(BJ)": 2.19, "CCSD(T)": 2.22}, "agreement": "They agree on its sign, and span 0.37 eV (15% of ωB97M-V's).", "of_which_eV": {"zero-point": 0.07, "spin–orbit": 0.0}}, "anion's_vertical_detachment_energy": {"eV": {"ωB97M-V": 2.75, "PBE0-D3(BJ)": 2.6, "r²SCAN-D4": 2.3, "B2GP-PLYP-D3(BJ)": 2.48, "CCSD(T)": 2.53}, "agreement": "They agree on its sign, and span 0.45 eV (16% of ωB97M-V's).", "of_which_eV": {"spin–orbit": 0.0}}, "the_ion's_relaxation_from_the_neutral's_structure_in_ωB97M-V_eV": -0.37, "the_extra_electron's_orbital_in_the_relaxed_anion_in_ωB97M-V": {"percent_on": {"Ti 3d": 89, "Cl 3p": 5, "beyond the free atoms' filled and partly filled shells": 6}, "rms_radius_Å": 1.1, "without_that_electron_it_is_a": "singlet"}}, "breaking": {"a_threshold_is": "The least energy that an electron has to bring, for two parts at rest in their lowest forms. An ion can appear later than that, since no barrier or rate of breaking is calculated, and attachment happens only at the molecule's resonances, which aren't calculated either. A negative threshold means that the step gives out energy. To break a bond into neutrals or an ion pair, an electron usually has to excite the molecule first, which can take several eV more than the energy given. Only the breaks that are listed were calculated, and another, such as one within a ligand or the loss of H2 or HX, may need less.", "breaks": [{"parts": [{"species": "TiHCl2", "name": "dichlorohydridotitanium", "spins": {"TiHCl2": "doublet", "TiHCl2⁺": "singlet", "TiHCl2⁻": "triplet"}, "in_ωB97M-V_eV": {"adiabatic ionisation energy": 8.83, "adiabatic electron affinity": 1.9}}, {"species": "H", "name": "hydrogen atom", "spins": {"H": "doublet", "H⁺": "singlet", "H⁻": "singlet"}, "in_ωB97M-V_eV": {"adiabatic ionisation energy": 13.45, "adiabatic electron affinity": 0.76}}], "thresholds": [{"bond dissociation energy at 0 K": "TiH2Cl2 → TiHCl2 + H", "eV": {"ωB97M-V": 2.13, "PBE0-D3(BJ)": 2.09, "r²SCAN-D4": 2.36, "B2GP-PLYP-D3(BJ)": 2.21, "CCSD(T)": 2.33}, "agreement": "They agree on its sign, and span 0.27 eV (13% of ωB97M-V's).", "of_which_eV": {"zero-point": -0.2, "spin–orbit": 0.0}}, {"dissociative ionisation": "e⁻ + TiH2Cl2 → TiHCl2⁺ + H + 2 e⁻", "eV": {"ωB97M-V": 10.95, "PBE0-D3(BJ)": 10.77, "r²SCAN-D4": 10.78, "B2GP-PLYP-D3(BJ)": 10.78, "CCSD(T)": 10.89}, "agreement": "They agree on its sign, and span 0.18 eV (2% of ωB97M-V's).", "of_which_eV": {"zero-point": -0.15, "spin–orbit": 0.0}, "dissociation_energy_of_TiH2Cl2⁺_into_these_in_ωB97M-V_eV": 3.13}, {"dissociative ionisation": "e⁻ + TiH2Cl2 → TiHCl2 + H⁺ + 2 e⁻", "eV": {"ωB97M-V": 15.58, "PBE0-D3(BJ)": 15.73, "r²SCAN-D4": 15.96, "B2GP-PLYP-D3(BJ)": 15.78, "CCSD(T)": 15.93}, "agreement": "They agree on its sign, and span 0.38 eV (2% of ωB97M-V's).", "of_which_eV": {"zero-point": -0.2, "spin–orbit": 0.0}, "dissociation_energy_of_TiH2Cl2⁺_into_these_in_ωB97M-V_eV": 7.75}, {"dissociative attachment": "e⁻ + TiH2Cl2 → TiHCl2⁻ + H", "eV": {"ωB97M-V": 0.23, "PBE0-D3(BJ)": 0.28, "r²SCAN-D4": 0.66, "B2GP-PLYP-D3(BJ)": 0.46, "CCSD(T)": 0.61}, "agreement": "They agree on its sign, and span 0.43 eV (187% of ωB97M-V's).", "of_which_eV": {"zero-point": -0.23, "spin–orbit": 0.0}, "dissociation_energy_of_TiH2Cl2⁻_into_these_in_ωB97M-V_eV": 2.66}, {"dissociative attachment": "e⁻ + TiH2Cl2 → TiHCl2 + H⁻", "eV": {"ωB97M-V": 1.36, "PBE0-D3(BJ)": 1.51, "r²SCAN-D4": 1.68, "B2GP-PLYP-D3(BJ)": 1.7, "CCSD(T)": 1.6}, "agreement": "They agree on its sign, and span 0.34 eV (25% of ωB97M-V's).", "of_which_eV": {"zero-point": -0.2, "spin–orbit": 0.0}, "dissociation_energy_of_TiH2Cl2⁻_into_these_in_ωB97M-V_eV": 3.79}, {"ion pair": "e⁻ + TiH2Cl2 → TiHCl2⁺ + H⁻ + e⁻", "eV": {"ωB97M-V": 10.19, "PBE0-D3(BJ)": 10.19, "r²SCAN-D4": 10.1, "B2GP-PLYP-D3(BJ)": 10.27, "CCSD(T)": 10.17}, "agreement": "They agree on its sign, and span 0.17 eV (2% of ωB97M-V's).", "of_which_eV": {"zero-point": -0.15, "spin–orbit": 0.0}}]}, {"parts": [{"species": "TiH2Cl", "name": "chlorodihydridotitanium", "spins": {"TiH2Cl": "doublet", "TiH2Cl⁺": "triplet", "TiH2Cl⁻": "triplet"}, "in_ωB97M-V_eV": {"adiabatic ionisation energy, to TiH2Cl⁺ (rearranged)": 7.41, "adiabatic electron affinity": 1.61}, "notes": ["TiH2Cl⁺ has 1 new H–H contact at a bonding distance (0.77 Å)."]}, {"species": "Cl", "name": "chlorine atom", "spins": {"Cl": "doublet", "Cl⁺": "triplet", "Cl⁻": "singlet"}, "in_ωB97M-V_eV": {"adiabatic ionisation energy": 12.99, "adiabatic electron affinity": 3.59}}], "thresholds": [{"bond dissociation energy at 0 K": "TiH2Cl2 → TiH2Cl + Cl", "eV": {"ωB97M-V": 4.21, "PBE0-D3(BJ)": 4.31, "r²SCAN-D4": 4.62, "B2GP-PLYP-D3(BJ)": 4.42, "CCSD(T)": 4.48}, "agreement": "They agree on its sign, and span 0.41 eV (10% of ωB97M-V's).", "of_which_eV": {"zero-point": -0.1, "spin–orbit": -0.04}}, {"dissociative ionisation": "e⁻ + TiH2Cl2 → TiH2Cl⁺ (rearranged) + Cl + 2 e⁻", "eV": {"ωB97M-V": 11.62, "PBE0-D3(BJ)": 11.68, "r²SCAN-D4": 12.13, "B2GP-PLYP-D3(BJ)": 11.8, "CCSD(T)": 12.07}, "agreement": "They agree on its sign, and span 0.51 eV (4% of ωB97M-V's).", "of_which_eV": {"zero-point": 0.0, "spin–orbit": -0.04}, "dissociation_energy_of_TiH2Cl2⁺_into_these_in_ωB97M-V_eV": 3.79}, {"dissociative ionisation": "e⁻ + TiH2Cl2 → TiH2Cl + Cl⁺ + 2 e⁻", "eV": {"ωB97M-V": 17.2, "PBE0-D3(BJ)": 17.28, "r²SCAN-D4": 17.64, "B2GP-PLYP-D3(BJ)": 17.31, "CCSD(T)": 17.38}, "agreement": "They agree on its sign, and span 0.44 eV (3% of ωB97M-V's).", "of_which_eV": {"zero-point": -0.1, "spin–orbit": -0.01}, "dissociation_energy_of_TiH2Cl2⁺_into_these_in_ωB97M-V_eV": 9.37}, {"dissociative attachment": "e⁻ + TiH2Cl2 → TiH2Cl⁻ + Cl", "eV": {"ωB97M-V": 2.61, "PBE0-D3(BJ)": 2.75, "r²SCAN-D4": 3.12, "B2GP-PLYP-D3(BJ)": 2.95, "CCSD(T)": 3.01}, "agreement": "They agree on its sign, and span 0.51 eV (20% of ωB97M-V's).", "of_which_eV": {"zero-point": -0.15, "spin–orbit": -0.04}, "dissociation_energy_of_TiH2Cl2⁻_into_these_in_ωB97M-V_eV": 5.04}, {"dissociative attachment": "e⁻ + TiH2Cl2 → TiH2Cl + Cl⁻", "eV": {"ωB97M-V": 0.63, "PBE0-D3(BJ)": 0.79, "r²SCAN-D4": 1.05, "B2GP-PLYP-D3(BJ)": 0.92, "CCSD(T)": 0.95}, "agreement": "They agree on its sign, and span 0.42 eV (67% of ωB97M-V's).", "of_which_eV": {"zero-point": -0.1, "spin–orbit": 0.0}, "dissociation_energy_of_TiH2Cl2⁻_into_these_in_ωB97M-V_eV": 3.06}, {"ion pair": "e⁻ + TiH2Cl2 → TiH2Cl⁺ (rearranged) + Cl⁻ + e⁻", "eV": {"ωB97M-V": 8.04, "PBE0-D3(BJ)": 8.16, "r²SCAN-D4": 8.56, "B2GP-PLYP-D3(BJ)": 8.29, "CCSD(T)": 8.55}, "agreement": "They agree on its sign, and span 0.52 eV (6% of ωB97M-V's).", "of_which_eV": {"zero-point": 0.0, "spin–orbit": 0.0}}]}], "notes": ["In ωB97M-V the lowest dissociative ionisation here is e⁻ + TiH2Cl2 → TiHCl2⁺ + H + 2 e⁻, at 10.95 eV. It's the lowest in the other methods too.", "In ωB97M-V the lowest dissociative attachment here is e⁻ + TiH2Cl2 → TiHCl2⁻ + H, at 0.23 eV. It's the lowest in the other methods too."]}, "structures": [{"species": "TiH2Cl2", "spin": "singlet", "starts_relaxed": {"by the learned potential": 16, "by DFT": 5}, "in_ωB97X-D3(BJ)": {"parts": [{"part": "Ti", "count": 1, "Hirshfeld_charge_e": 0.47}, {"part": "H", "count": 2, "distances_Å": {"Ti–H": 1.668}, "Hirshfeld_charge_e": -0.11}, {"part": "Cl", "count": 2, "distances_Å": {"Ti–Cl": 2.164}, "Hirshfeld_charge_e": -0.13}], "angles_degrees": {"Cl–Ti–Cl": [120], "Cl–Ti–H": [107], "H–Ti–H": [106]}, "zero_point_energy_eV": 0.408, "harmonic_wavenumbers_cm⁻¹": "105 254 429 433 511 519 630 1834 1868", "atoms_Å": "Ti 0.000 0.000 0.000; H -0.160 1.253 -1.090; H -0.940 0.401 1.319; Cl 2.062 -0.027 0.656; Cl -0.874 -1.761 -0.903"}}, {"species": "TiH2Cl2⁺", "spin": "doublet", "⟨S²⟩_in_ωB97M-V": 0.75, "starts_relaxed": {"by the learned potential": 22, "by DFT": 10}, "in_ωB97X-D3(BJ)": {"parts": [{"part": "Ti", "count": 1, "Hirshfeld_charge_e": 0.81, "Hirshfeld_spin": 0.98}, {"part": "H", "count": 1, "distances_Å": {"Ti–H": 2.069}, "Hirshfeld_charge_e": 0.1, "Hirshfeld_spin": 0.02}, {"part": "H", "count": 1, "distances_Å": {"Ti–H": 2.049}, "Hirshfeld_charge_e": 0.11, "Hirshfeld_spin": 0.02}, {"part": "Cl", "count": 2, "distances_Å": {"Ti–Cl": 2.129}, "Hirshfeld_charge_e": -0.01, "Hirshfeld_spin": -0.01}], "angles_degrees": {"Cl–Ti–Cl": [127], "Cl–Ti–H": [98, 99, 107], "H–Ti–H": [21]}, "zero_point_energy_eV": 0.501, "harmonic_wavenumbers_cm⁻¹": "88 119 195 270 484 578 1035 1213 4106", "atoms_Å": "Ti 0.000 0.000 0.000; H 0.130 1.902 0.804; H 0.343 1.462 1.395; Cl 1.987 -0.751 -0.140; Cl -1.673 -0.949 0.912"}}, {"species": "TiH2Cl2⁻", "spin": "doublet", "⟨S²⟩_in_ωB97M-V": 0.75, "starts_relaxed": {"by the learned potential": 22, "by DFT": 9}, "in_ωB97X-D3(BJ)": {"parts": [{"part": "Ti", "count": 1, "Hirshfeld_charge_e": 0.14, "Hirshfeld_spin": 0.96}, {"part": "H", "count": 2, "distances_Å": {"Ti–H": 1.754}, "Hirshfeld_charge_e": -0.23, "Hirshfeld_spin": 0.01}, {"part": "Cl", "count": 2, "distances_Å": {"Ti–Cl": 2.304}, "Hirshfeld_charge_e": -0.34, "Hirshfeld_spin": 0.01}], "angles_degrees": {"Cl–Ti–Cl": [125], "Cl–Ti–H": [105, 106], "H–Ti–H": [109]}, "zero_point_energy_eV": 0.337, "harmonic_wavenumbers_cm⁻¹": "91 225 258 335 374 496 539 1525 1601", "atoms_Å": "Ti 0.000 0.000 0.000; H -0.147 1.292 -1.178; H -0.969 0.404 1.406; Cl 2.189 0.048 0.717; Cl -1.026 -1.825 -0.961"}}], "notes_on_the_results": {"doubts": ["ωB97M-V is 0.51 eV from CCSD(T) for e⁻ + TiH2Cl2 → TiH2Cl⁺ (rearranged) + Cl⁻ + e⁻ (and over 0.35 eV for 3 more thresholds), so the main value is unsure.", "CCSD(T) is unsure, since its triples move it by 0.69 eV for e⁻ + TiH2Cl2 → TiH2Cl⁺ (rearranged) + Cl + 2 e⁻ (and over 0.6 eV for 1 more threshold).", "The triplet of TiHCl2⁺ lies too close to its singlet to be sure of its spin."]}, "run_times": ["search over shapes, conformers and spins, with the learned potential OrbMol-v2, 2 runs (4 to 5 atoms): 12 to 13 s each on 4 vCPUs (AMD EPYC).", "ωB97X-D3(BJ) relaxations of a neutral species, with its vibrations, and its single points in four functionals and with spin–orbit coupling, and its ions at that structure, its Hartree–Fock orbitals and its dipole in small fields, in PySCF, 5 runs (1 to 5 atoms): 6 to 413 s each on 4 vCPUs (AMD EPYC).", "CCSD(T) in a quadruple-zeta basis, in PySCF, 15 runs (4 to 5 atoms): 36 to 513 s each on 8 vCPUs (AMD EPYC, Intel Xeon).", "search over the ions' shapes, conformers and spins, with the learned potential OrbMol-v2, 3 runs (4 to 5 atoms): 17 to 34 s each on 4 vCPUs (AMD EPYC, Intel Xeon).", "ωB97X-D3(BJ) relaxations of a cation, with its vibrations, and its single points in four functionals and with spin–orbit coupling, in PySCF, 5 runs (1 to 5 atoms): 4 to 937 s each on 4 vCPUs (AMD EPYC, Intel Xeon).", "ωB97X-D3(BJ) relaxations of an anion, with its vibrations, and its single points in four functionals and with spin–orbit coupling, in PySCF, 5 runs (1 to 5 atoms): 4 to 606 s each on 4 vCPUs (AMD EPYC, Intel Xeon).", "CCSD(T) in a quadruple-zeta basis, in PySCF, 6 runs (1 atoms): 4 to 10 s each on 4 vCPUs (AMD EPYC)."]}